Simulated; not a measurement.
{"formula": "MgTi2O5", "space_group": "Cmcm", "property": "point defect", "of": {"defect": "Al on Ti's site"}, "method": {"name": "r²SCAN supercell at one k-point, searched from several starting structures in PBEsol, relaxed in VASP, given its energies by single points in our DFT code, corrected for its size, and set against HSE06's band edges", "program": "VASP 6.6.1 for the supercells' structures, with our DFT code for their energies, our DFT code for the band edges and the permittivity, and pydefect 0.10.1 for the correction", "known_error": "Twenty-four acceptors' levels were 0.26 eV from measured ones on average, and mostly too deep; formation energies were 0.5 eV off for Schottky and Frenkel pairs, nearly all in halides, and a like calculation of neutral oxygen vacancies was 0.8 eV off. All those tests but the oxygen vacancies' had VASP's energies for the supercells, and not our DFT code's. The cells weren't relaxed again in our DFT code, which would usually change the energies only slightly. A capture's relaxation and emission peak are more sensitive to that."}, "notes": ["Charges from +3 to −1 were calculated, in a supercell of 80 atoms whose images lie 9.7 Å apart. There, at one mean-value k-point, away from Γ, VASP relaxed 15 defect structures with PBEsol, and then, with r²SCAN, the best at each charge that the defect held. A relaxation stops, often at its first step in the second functional, once it is predicted to gain under 4 meV more in the first or 8 meV in the second, and that gain is counted. One that runs out of steps may have up to 50 meV left. The size correction (after Kumagai and Oba) uses a static permittivity of 19 to 27 by axis.", "This Al has no valence electron left to give once the defect's charge is −1, so at +1 the further holes are on the host's atoms, some of which may have formed a new bond. Only the nearest neighbours are listed, so longer bonds may be left out. In such a compound of Ti, HSE06's gap may be too wide as well as too narrow, and the levels' depths err with it. The edges' error also passes into the formation energies of charged states, and of those with a shallow or localised carrier.", "The remaining notes are on the crystal's structure and ground state.", "In a wide-gap oxide of Ti, V, Nb, Ta, Mo or W, the gap in r²SCAN is typically 0 to 15% below the measured edge of absorption, by our tests."], "values": {"host_band_gap_eV": 4.48, "stable_charges": [2, 1, -1], "transition_levels": [{"charges": "+2/+1", "above_valence_band_eV": null, "below_conduction_band_eV": null}, {"charges": "+1/-1", "above_valence_band_eV": 1.23, "below_conduction_band_eV": 3.25}], "formation_energy_with_fermi_level_at_valence_band_top_eV": {"+2": null, "+1": null, "0": 2.3, "-1": 3.27}, "formation_energy_with_fermi_level_in_mid_gap_eV": 1.03, "growth_for_these_energies": {"favours_the_defect": "most", "chemical_potentials_from_elements_at_0_K_eV": {"Al": -6.62, "Ti": -7.78}, "in_equilibrium_with": ["O₂ gas at 1000 K and 1 bar", "solid MgAl₂O₄ from the Materials Project"]}, "unpaired_electrons": {"+2": null, "+1": null, "-1": 0}, "capture_of_a_carrier": {"charge_before": 0, "captures": "electron", "zero_phonon_line_eV": 3.51, "relaxation_energy_eV": null, "mean_phonon_energy_meV": null, "huang_rhys_factor": null, "classical_barrier_to_nonradiative_capture_eV": null, "emission_peak_if_radiative_eV": null, "emission_width_at_300_K_eV": null}}, "structure": {"cell": {"a": 3.729, "b": 9.725, "c": 10.015}, "sites": [["Mg", "4c", 0, 0.196, 0.25], ["Ti", "8f", 0, 0.1328, 0.5672], ["O", "4c", 0, 0.7832, 0.25], ["O", "8f", 0, 0.0465, 0.113], ["O", "8f", 0, 0.3137, 0.0623]], "relaxed_in": "r²SCAN", "starting_structure": "a calculated one from the Materials Project"}, "ground_state": {"method": "r²SCAN", "program": "our DFT code", "energy_above_hull_meV_per_atom": 0, "magnetic_order": "none"}, "notes_on_the_results": {"notes": ["Aligned by the mean electrostatic potential, HSE06's valence-band top lies 0.66 eV below r²SCAN's, and its conduction-band bottom 0.58 eV above r²SCAN's, whose gap is 3.24 eV with the supercell's settings. Unless it is said below, a deep level stays put while those edges move, so its depth changes by that edge's shift.", "The formation energies and levels are from single points in our DFT code with r²SCAN, at the same k-point, on the structures that VASP relaxed: the perfect cell's and the defect's at charges of +3, +2, +1, 0 and −1. The elements' energies are our DFT code's too, as the chemical potentials are. The structures, the spins, the orbitals that decide which states count and the relaxation that follows a capture are VASP's. So are r²SCAN's own gap and band edges above, and the energy by which the perfect crystal traps a carrier, which therefore compares only roughly with the energies here.", "The level (+1/−1) takes more than one electron at once (negative U), and there the charge 0 lies 0.26 eV higher.", "At a charge of −1, it has 6 O at 1.83 to 2.13 Å, where Ti had 6 O at 1.80 to 2.19 Å. At a charge of +1, it has 5 O at 1.79 to 1.86 Å, where Ti had 6 O at 1.80 to 2.19 Å, and lies 0.5 Å off the site, and one O atom has moved 1.0 Å off its site. At a charge of +2, with one unpaired electron and 75% of the atoms' spin on two O, it has 5 O at 1.77 to 1.86 Å, where Ti had 6 O at 1.80 to 2.19 Å, and lies 0.6 Å off the site, and one O atom has moved 1.2 Å off its site.", "At a charge of 0 the defect can capture an electron from the conduction-band bottom, which frees 3.51 eV. The energy that the atoms then give to phonons is too sensitive to the small forces that were left on the initial structure, so it isn't given, and nor is what follows from it. Any error in HSE06's gap passes into these energies. This capture is at the level (0/−1), 0.97 eV above the valence-band top and 3.51 eV below the conduction-band bottom. That isn't among the levels above, since the state at a charge of 0 misses being stable by 0.26 eV where it comes nearest. In that state, with one unpaired electron and 75% of the atoms' spin on one O, it has 6 O at 1.86 to 1.97 Å, where Ti had 6 O at 1.80 to 2.19 Å. The electron is taken from its band's edge, though by this method it first traps itself in this crystal, by 0.24 eV, which would lower the zero-phonon line by as much.", "O₂ is taken as no richer than at 1000 K and 1 bar, and all else is at 0 K. With the Fermi level near enough to the valence-band top, or less than 1.21 eV below the conduction-band bottom, its energy is below zero, so it would form until it had pushed the Fermi level back.", "With two or more holes, this defect may have a lower structure than the search found, since two O atoms can then bond, and not every pair was tried. So the values that this is likeliest to change aren't given, and the others are for the structures that were found."]}, "run_times": {"this_property": ["Our DFT code, r²SCAN single point, 7 runs: from 5 s (16 atoms, 48 k-points) to 2.5 min (80 atoms, 1 k-point, spin-polarised) on 4 vCPUs, summing to 8.6 min.", "Our DFT code, HSE06 single point with band energies (16 atoms, 30 k-points, bands at 3 k-points): 40 s on 16 vCPUs (AMD EPYC).", "Our DFT code, r²SCAN single point with band energies (16 atoms, 108 k-points, bands at 4 k-points): 7 s on 4 vCPUs (AMD EPYC).", "Our DFT code, r²SCAN DFPT Γ-point phonons, permittivity and Born charges with their ground state (16 atoms, 48 k-points, further k-points of its own for the field's response): 28 s on 16 vCPUs (AMD EPYC).", "pydefect, finite-size charge corrections, 18 runs: 2 to 3 s each on 4 vCPUs (AMD EPYC), summing to 43 s.", "Its runs, timed or not, include those on the perfect crystal, and any on an element, but not those behind its hull of competing phases."]}}